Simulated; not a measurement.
{"formula": "PaHTeBr", "space_group": "R3m", "property": "band gap", "method": {"name": "HSE06, without phonons or spin–orbit coupling", "program": "dft", "known_error": "We have no test on such magnets, and in our tests on four magnetic dioxides of actinides HSE06 missed the measured gap by 0.3 eV on average."}, "notes": ["The least direct gap is taken within one spin.", "HSE06's band edges were sought on its k-mesh, at points where the ground state's bands lie at or near their edges, and where its own levels pointed to a narrower gap. So a place that symmetry doesn't fix is usually taken from those bands, and is only rough.", "HSE06 with spin–orbit coupling isn't set up here for magnets.", "Spin–orbit coupling, which is left out, splits a partly filled f shell, and may change this gap markedly.", "Coordinates of k are in the reciprocal axes of the conventional cell.", "The remaining notes are on the crystal's structure and ground state.", "Few compounds of Pa have been made, so a missing competing phase is likelier than usual.", "A partly filled 5f shell has several states in r²SCAN, and a calculation can end in one that is up to 0.1 eV per atom above the lowest, with another gap and another ranking of the magnetic orders. In our tests, r²SCAN's volumes for metals with moments on uranium, plutonium or americium ran from 6% too small to 15% too large.", "The ground state's moments on protactinium are the spins alone, without the orbital moments that spin–orbit coupling brings. The real moments on protactinium, and their order, may be quite different, and in many such metals they vanish.", "DFT can miss strong correlation in the 5f bands of protactinium, so the real states at the Fermi level may be quite different.", "r²SCAN+rVV10 can give a metal moments that are too large, or that the real one lacks, and can choose the wrong order."], "caution": "Some of these results are doubtful; see the notes after them.", "structure": {"cell": {"a": 3.993, "c": 21.622}, "sites": [["Pa", "3a", 0, 0, 0], ["H", "3a", 0, 0, 0.3302], ["Te", "3a", 0, 0, 0.7595], ["Br", "3a", 0, 0, 0.5762]], "relaxed_in": "r²SCAN+rVV10", "starting_structure": "a calculated one from the Alexandria database"}, "values": {"band_gap_eV": 1.83, "gap_type": "indirect", "valence_top_at": "near k = (0.14, 0.14, 0)", "conduction_bottom_at": "Γ", "least_direct_gap_eV": 1.97, "least_direct_gap_at": "Γ", "band_gap_with_spin_orbit_eV": null, "sizes_of_the_largest_moments_within_atomic_spheres_μB": {"Pa": 0.78}}, "ground_state": {"method": "r²SCAN+rVV10", "program": "dft", "energy_above_hull_meV_per_atom": 4, "band_gap_eV": 0.0, "band_gap_with_spin_orbit_eV": 0.0, "magnetic_order": "ferromagnetic", "kind_of_order_is_decided_in_this_method": false}, "notes_on_the_results": {"notes": ["Both edges belong to the majority spin.", "HSE06's state is the lower of two that were found with the d or f orbitals filled differently, by 8 meV per atom.", "The structure was relaxed as a metal's, since r²SCAN+rVV10 leaves it no gap.", "The remaining notes are on the crystal's structure and ground state.", "The magnetic order is undecided, since the lowest states are too close to rank with confidence.", "Spin–orbit coupling takes the ground state's density of states at the Fermi level from 0.55 to 0.36 per eV per atom. So large a change may come from a sharp peak, and is then unreliable."]}, "run_times": {"this_property": ["HSE06 single point with band energies, 3 runs (4 atoms, 196 k-points, spin-polarised): from 3.3 min (bands at 4 k-points) to 4.8 min (bands at 7 k-points) on 16 vCPUs (Intel Xeon), summing to 12 min.", "PBEsol+U single point, 2 runs (4 atoms, 32 k-points, spin-polarised): 7 to 8 s each on 4 vCPUs (Intel Xeon).", "PBEsol+U search for the lowest filling of the orbitals (4 atoms, 32 k-points, spin-polarised, light settings): 51 s on 4 vCPUs (Intel Xeon).", "Together these used 3.3 vCPU-hours."]}}